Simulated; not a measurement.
{"formula": "Rb2TlGa3F12", "space_group": "R-3m", "property": "refractive index and optical absorption", "method": {"name": "r²SCAN by independent particles, moved to HSE06's gap, without excitons, local fields, phonons or spin–orbit coupling", "program": "dft", "known_error": "In our tests on 54 crystals with direct gaps over 1.2 eV, it missed the refractive index measured below the gap by 3% on average, while Abbe numbers were about a quarter too high, and absorption near the edge was often only half the measured."}, "notes": ["If p, d or f levels of Tl form a band edge, spin–orbit coupling mixes them, which can shrink the spread between polarisations.", "The onsets rest on HSE06's gap, which is too narrow in such halides, and leave out excitons, which lower a real edge and so take back part of that error. In our tests on five, that gap lay from 1.5 eV under the measured edge of absorption to 0.3 above it.", "In our tests on five halides of Tl or Pb, HSE06's gap with the coupling was 0.4 to 1.0 eV narrower than the measured one.", "Coordinates of k are in the reciprocal axes of the conventional cell.", "The remaining notes are on the crystal's structure and ground state.", "Without spin–orbit coupling, the gap in r²SCAN of a halide of Tl or Pb is typically about 10% too narrow."], "caution": "Some of these results are doubtful; see the notes after them.", "structure": {"cell": {"a": 7.334, "c": 18.236}, "sites": [["Rb", "6c", 0, 0, 0.3818], ["Tl", "3a", 0, 0, 0], ["Ga", "9d", 0.5, 0, 0.5], ["F", "18h", 0.128, 0.872, 0.1506], ["F", "18h", 0.1401, 0.8599, 0.7352]], "relaxed_in": "r²SCAN", "starting_structure": "a calculated one from the Alexandria database"}, "values": {"refractive_index_at_long_wavelengths": 1.51, "electronic_permittivity": 2.28, "refractive_index_at_589_nm": 1.52, "refractive_index_at_589_nm_by_polarisation": {"across c": 1.52, "along c": 1.54}, "birefringence_at_long_wavelengths": 0.018, "birefringence_at_589_nm": 0.02, "abbe_number": 57, "onset_of_direct_absorption_at_1_per_μm_eV": 6.12, "onset_above_band_gap_eV": 0.14, "onset_of_direct_absorption_at_10_per_μm_eV": 6.23, "direct_absorption_at_589_nm_per_μm": 0, "efficiency_of_an_ideal_solar_cell_0.5_μm_thick_by_direct_absorption_percent": 0.0}, "ground_state": {"method": "r²SCAN", "program": "dft", "energy_above_hull_meV_per_atom": 13, "magnetic_order": "none"}, "notes_on_the_results": {"notes": ["Every transition is moved up by 0.82 eV, which makes the least direct gap 6.12 eV, as in HSE06. The band gap in HSE06 is 5.98 eV, and without phonons nothing is absorbed between the two.", "The transition across r²SCAN's least direct gap, at the zone-boundary point k = (0, 0, 1.5), is allowed: its Kane energy 2|p|²/m is 1.67 eV, as a mean over polarisations (0.00 across c and 5.0 along c).", "Some polarisation reaches 1 per μm at 6.12 eV, and at 6.23 eV all of them do, a spread of 0.11 eV. By axis, it is first reached at 6.23 eV across c and 6.12 eV along c.", "Up to 13 eV, the mean ε₂, smoothed by 0.1 eV, has peaks of 1.0 at 6.5 eV, 1.6 at 8.1 eV and 1.5 at 9.9 eV.", "Spin–orbit coupling, which is left out, narrows the least direct gap by 0.09 eV, and may move the onsets by as much."]}, "run_times": {"this_property": ["HSE06 single point with band energies (18 atoms, 25 k-points, bands at 4 k-points): 17 s on 16 vCPUs (AMD EPYC).", "r²SCAN single point with independent-particle optics (18 atoms, 4×4×4 k-mesh, 136 bands, k·p interpolation between the k-points): 59 s on 4 vCPUs (Intel Xeon).", "r²SCAN single point with independent-particle optics (18 atoms, 4×4×4 k-mesh, 1 k-point for the optics, 37 empty bands): 23 s on 4 vCPUs (Intel Xeon).", "Together these used 10 vCPU-minutes."]}}